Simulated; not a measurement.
{"material": "amorphous Hf₄₂Y₃₈Zr₂₀ oxide", "family": "amorphous high-κ oxides", "design": {"base": "Hf", "second": "Y", "second_percent": 38, "third": "Zr", "third_percent": 20, "fourth": null, "fourth_percent": 0, "nitrogen": 0}, "nominal_atomic_percent": {"Hf": 14.95, "O": 64.41, "Y": 13.52, "Zr": 7.12}, "method": "One cell of this glass, which learned potentials quenched from the melt and DFT then relaxed. One cell's values scatter about the glass's. Springs kept the hot anions from pairing. So fast a quench leaves more disorder than a real glass has, and the composition may really crystallise or unmix. VASP then calculated the cells in r²SCAN+rVV10 at one k-point, without spin. A cell counts as relaxed if no force is over 0.15 eV/Å. A learned potential proposes how the ions follow a strain or a field, and directions in which it slides are pinned. That can leave one cell's modulus a fifth too high. The moduli are Voigt's averages, an upper bound. Neighbours are counted within 1.32 times the cation's usual distance to its three nearest anions, and their means are over the cations. The mean bond length averages each kind of bond's median. The formation energy is from the elements' crystals and molecules, whose runs had their own cutoff and k-meshes, with no correction. The electrons' responses are plain r²SCAN's. The spectrum is of independent electrons on a finer mesh, with the empty bands raised by HSE06's shift. Tauc's line is fitted where α is 30,000 to 200,000 per cm, and no gap is given where it ends well below the cells' lowest transitions. The index is at 633 nm, from ε∞ in a finite field, with that spectrum's dispersion.", "check_against_measurements": {"summary": "Against measurements on dense films and bulk glasses of oxides and oxynitrides, this method's mean error, and its root-mean-square error in a change, were: density 1% low and 5% (45 cases); Young's modulus 18% low and 21% (29 cases); index 1% high and 3% (34 cases); dielectric constant κ 3% low and 37% (76 cases); Tauc gap 13% low and 23% (31 cases, and 1 with no value). Over amorphous materials of all sorts, they were 1% high and 2% for 50 bond lengths, and 1% high and 13% for 53 coordination numbers. No formation energy or thermal conductivity was compared.", "properties": {"density": {"bar": "met", "least_change_taken_as_resolved": "12%"}, "Young's modulus": {"bar": "missed, with an error in a change of 21% (23% among films), against a bar of 11% and 64% for predicting no change", "least_change_taken_as_resolved": "26%"}, "refractive index": {"bar": "missed, with an error in a change of 4.1% among films, against a bar of 3.5% and 19% for predicting no change", "least_change_taken_as_resolved": "7%"}, "dielectric constant κ": {"bar": "missed, with an error in a change of 37% (45% among films), against a bar of 15% and 90% for predicting no change", "least_change_taken_as_resolved": "57%"}, "Tauc gap": {"bar": "missed, with an error in a change of 23%, against a bar of 9% and 39% for predicting no change", "least_change_taken_as_resolved": "26%"}, "mean bond length": {"bar": "missed, with an error in a change of 2.7% among films, against a bar of 2% and 22% for predicting no change", "least_change_taken_as_resolved": "4%"}, "mean coordination number": {"bar": "missed, with an error in a change of 13% (15% among films), against a bar of 10% and 69% for predicting no change", "least_change_taken_as_resolved": "17%"}}}, "atoms_in_the_cell": {"Hf": 15, "O": 65, "Y": 14, "Zr": 7}, "density_g_per_cm3": 7.069, "youngs_modulus_gpa": 148.075, "mean_coordination": 6.528, "mean_bond_length_angstrom": 2.192, "formation_energy_ev_per_atom": -3.762, "bulk_modulus_gpa": 136.239, "shear_modulus_gpa": 56.138, "failures": [], "structure_from_the_learned_potential": {"cubic_cell_side_angstrom": 10.983, "positions_angstrom": {"Hf": [[7.382, 10.538, 9.742], [0.384, 3.895, 4.945], [3.16, 7.417, 0.851], [5.291, 7.45, 4.013], [8.465, 1.395, 6.894], [10.168, 2.24, 10.261], [2.763, 9.672, 6.377], [9.916, 8.97, 5.779], [4.39, 8.056, 8.776], [10.691, 10.354, 8.622], [5.445, 4.978, 6.915], [10.59, 4.354, 7.929], [6.166, 4.466, 2.736], [3.072, 4.396, 2.685], [9.656, 8.221, 0.209]], "O": [[2.046, 6.06, 2.046], [4.792, 8.213, 2.033], [5.58, 0.434, 2.016], [1.242, 5.783, 4.736], [8.2, 7.83, 1.823], [2.535, 7.889, 7.432], [4.953, 0.507, 4.622], [9.663, 5.664, 6.778], [9.725, 4.576, 3.846], [10.715, 8.406, 7.615], [4.577, 5.751, 2.869], [4.783, 6.712, 10.75], [7.604, 0.736, 5.246], [2.23, 3.379, 4.177], [0.342, 9.144, 10.277], [4.602, 6.401, 5.617], [10.423, 6.685, 9.951], [10.324, 9.37, 1.74], [4.275, 6.127, 8.236], [8.943, 9.157, 9.362], [8.956, 3.725, 9.132], [8.105, 8.752, 6.543], [10.862, 2.139, 4.064], [1.754, 0.162, 3.005], [10.556, 1.355, 1.012], [7.73, 6.522, 10.129], [10.101, 10.959, 6.725], [0.588, 3.559, 9.649], [6.909, 0.285, 7.807], [5.984, 4.151, 9.027], [5.804, 3.92, 0.656], [8.16, 0.703, 2.562], [4.688, 2.918, 2.897], [3.943, 8.872, 4.638], [1.678, 10.383, 7.933], [2.132, 8.769, 1.885], [9.102, 0.849, 9.096], [6.051, 8.986, 9.596], [1.092, 3.474, 6.791], [6.761, 8.994, 3.952], [7.502, 3.121, 3.415], [7.839, 9.802, 0.59], [7.604, 5.328, 1.541], [2.947, 8.53, 10.05], [4.611, 9.359, 7.264], [9.638, 3.035, 6.375], [6.267, 1.209, 10.204], [10.466, 6.635, 1.644], [4.268, 1.212, 7.276], [7.054, 6.041, 3.96], [1.091, 9.176, 5.155], [9.746, 7.638, 4.207], [1.051, 5.794, 8.065], [2.156, 6.195, 10.424], [7.02, 2.852, 7.066], [9.822, 10.299, 4.227], [2.788, 3.726, 0.892], [3.846, 2.472, 9.562], [3.182, 0.232, 0.787], [0.674, 0.915, 9.63], [2.202, 0.727, 5.785], [9.469, 3.744, 0.623], [7.135, 5.938, 7.008], [3.71, 3.829, 7.041], [5.704, 3.955, 5.124]], "Y": [[4.524, 1.845, 0.667], [1.122, 10.706, 0.84], [4.022, 4.692, 10.019], [8.062, 4.464, 5.605], [6.445, 7.875, 0.516], [3.846, 10.254, 2.739], [2.261, 1.734, 8.158], [2.548, 5.811, 6.52], [3.92, 2.361, 5.328], [0.879, 7.6, 3.32], [0.519, 5.143, 0.35], [6.259, 10.044, 5.965], [8.597, 7.182, 8.084], [9.425, 2.502, 2.496]], "Zr": [[7.562, 4.572, 10.522], [5.633, 2.053, 8.439], [8.871, 6.256, 2.924], [8.51, 9.73, 2.743], [0.659, 0.336, 4.532], [6.457, 1.336, 3.522], [1.202, 7.573, 9.034]]}}, "structure_relaxed_by_dft": {"cubic_cell_side_angstrom": 10.957, "positions_angstrom": {"Hf": [[7.369, 10.515, 9.725], [0.365, 3.919, 4.95], [3.154, 7.394, 0.845], [5.276, 7.426, 4.002], [8.454, 1.393, 6.902], [10.142, 2.235, 10.236], [2.774, 9.651, 6.35], [9.902, 8.941, 5.76], [4.382, 8.027, 8.756], [10.667, 10.326, 8.602], [5.448, 4.946, 6.914], [10.576, 4.357, 7.92], [6.135, 4.456, 2.727], [3.051, 4.387, 2.679], [9.63, 8.187, 0.203]], "O": [[2.038, 6.059, 2.041], [4.778, 8.193, 2.026], [5.573, 0.427, 2.01], [1.218, 5.805, 4.719], [8.178, 7.809, 1.807], [2.551, 7.864, 7.407], [4.928, 0.49, 4.608], [9.67, 5.64, 6.717], [9.69, 4.564, 3.829], [10.689, 8.375, 7.594], [4.55, 5.748, 2.856], [4.77, 6.697, 10.7], [7.591, 0.752, 5.244], [2.233, 3.421, 4.208], [0.335, 9.116, 10.257], [4.599, 6.372, 5.599], [10.393, 6.655, 9.898], [10.316, 9.319, 1.757], [4.269, 6.1, 8.205], [8.927, 9.146, 9.328], [8.938, 3.725, 9.106], [8.088, 8.735, 6.534], [10.875, 2.166, 4.035], [1.738, 0.133, 3.025], [10.525, 1.343, 1.01], [7.722, 6.521, 10.107], [10.085, 10.941, 6.705], [0.602, 3.543, 9.624], [6.9, 0.28, 7.797], [5.968, 4.149, 9.015], [5.758, 3.913, 0.661], [8.147, 0.7, 2.557], [4.646, 2.921, 2.893], [3.899, 8.833, 4.624], [1.674, 10.327, 7.929], [2.13, 8.757, 1.859], [9.078, 0.855, 9.067], [6.031, 8.977, 9.581], [1.101, 3.484, 6.78], [6.74, 8.98, 3.942], [7.479, 3.121, 3.401], [7.854, 9.781, 0.589], [7.563, 5.327, 1.527], [2.947, 8.522, 10.03], [4.617, 9.323, 7.239], [9.624, 3.018, 6.365], [6.276, 1.226, 10.192], [10.436, 6.616, 1.619], [4.267, 1.166, 7.263], [7.027, 6.033, 3.94], [1.075, 9.156, 5.163], [9.697, 7.642, 4.175], [1.063, 5.783, 8.042], [2.154, 6.182, 10.387], [6.995, 2.858, 7.052], [9.79, 10.293, 4.228], [2.737, 3.729, 0.882], [3.839, 2.453, 9.546], [3.175, 0.24, 0.797], [0.663, 0.911, 9.607], [2.192, 0.729, 5.795], [9.446, 3.74, 0.623], [7.135, 5.918, 7.005], [3.726, 3.78, 7.06], [5.692, 3.943, 5.1]], "Y": [[4.521, 1.847, 0.672], [1.121, 10.673, 0.841], [3.984, 4.675, 9.982], [8.033, 4.434, 5.578], [6.425, 7.858, 0.517], [3.836, 10.23, 2.736], [2.259, 1.725, 8.141], [2.554, 5.78, 6.49], [3.904, 2.347, 5.315], [0.867, 7.623, 3.292], [0.53, 5.114, 0.347], [6.257, 10.022, 5.962], [8.598, 7.164, 8.066], [9.406, 2.494, 2.492]], "Zr": [[7.525, 4.566, 10.498], [5.615, 2.042, 8.422], [8.85, 6.235, 2.906], [8.494, 9.692, 2.738], [0.636, 0.352, 4.547], [6.45, 1.322, 3.522], [1.204, 7.569, 9.0]]}}, "run_times": ["melt and quench on the learned potential PET-MAD-S 1.6 (with VASP's single points, to correct its pressure), 6 runs (99 to 101 atoms): 6,629 to 9,969 s each on 4 vCPUs (AMD EPYC).", "r²SCAN+rVV10 relaxation in VASP, 6 runs (99 to 101 atoms): 341 to 854 s each on 16 vCPUs (AMD EPYC, Intel Xeon).", "r²SCAN response to a field in VASP, 4 runs (99 to 101 atoms): 1,773 to 2,328 s each on 16 vCPUs (AMD EPYC).", "r²SCAN+rVV10 force constants in VASP, 4 runs (99 to 101 atoms): 552 to 704 s each on 16 vCPUs (AMD EPYC, Intel Xeon).", "r²SCAN+rVV10 elastic constants in VASP, 6 runs (99 to 101 atoms): 915 to 1,568 s each on 16 vCPUs (AMD EPYC).", "HSE06 levels in VASP, 4 runs (99 to 101 atoms): 276 to 438 s each on 16 vCPUs (AMD EPYC).", "r²SCAN optical spectrum in VASP, 4 runs (99 to 101 atoms): 930 to 1,182 s each on 16 vCPUs (AMD EPYC, Intel Xeon)."]}